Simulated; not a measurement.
{"series": "the step X–H + H in a bond of the channel → bare X + H₂, in a cell of charge −1 (X is the site's own atom), at the dangling bonds in a stack of HfSiO₄ on Si(001)", "what_changes": "the site", "about": "These values are gathered from the members' own records, and the series may have further members that aren't given here. A pair of members is compared in the methods that have both. The methods disagree on it if two put it in opposite orders, each by more than any stated margin, and it's otherwise too close to tell if one is within that margin. Signs are counted likewise. A percentage is null where the mean size is within the margin. Agreement between methods doesn't show that they're right.", "quantities": [{"quantity": "the barrier from the start, in eV", "methods_and_checks": ["Plane-wave PAW DFT, with waves that fade out about a cutoff of 510 eV and end at 561, the one k-point (¼, ¼, ¼) and 0.01 eV of Gaussian smearing. A learned potential proposed each route, and r²SCAN and HSE06 each relaxed its ends and its elastic band, unless a member's note says otherwise. The other hybrids are single points on HSE06's path, and the other functionals on r²SCAN's. Each member has its own lowest route, so the partner atoms can differ, as well as what the series changes. A route has a start and an end. Each is this route's own local minimum, with the reactants or the products side by side, and their lowest form can lie well under it. A site alone was relaxed once from the clean stack's structure, with no search for lower forms. Against 10 measured activation energies of H₂'s reaction with dangling bonds and of the H's loss, with zero-point terms, HSE06 was 0.35 eV off on average (16% of their size). That missed our marks, but beat predicting no change between like cases. The others' mean misses were: HISS 0.36 eV (17%), r²SCAN 0.39 eV (18%). At the Si and Ge of a channel, its barriers counted from H₂ in the gas were on average 0.33 eV too low (21%), and its energies to free an H atom 0.48 eV too high (18%). Some of the measured barriers count from H₂ dissolved in the oxide, which could move that first error by 0.1 eV (6%) either way. Those are all in Si, SiGe, SiC or SiO₂, and no other material's, passivant's or step's energy was checked. "], "members": [{"member": "a dangling bond on Si, backed by three Si, at H114, 0.6 Å into the Si from interface 1, the upper (001) face of Si under HfSiO₄", "note": "In HSE06 and r²SCAN H236 starts on Si102 alone, and not midway in a bond. In HSE06 the program warned that an end may lie above its minimum, which would make the barrier from it too low.", "HSE06": 0.92, "HISS": 1.13, "r²SCAN": 0.82}, {"member": "a dangling bond on Si, backed by three Si, at H126, 0.5 Å into the Si from interface 2, the lower (001) face of Si under HfSiO₄", "note": "In HSE06 and r²SCAN H236 starts on Si14 alone, and not midway in a bond.", "HSE06": 1.34, "HISS": 1.59, "r²SCAN": 1.21}, {"member": "a dangling bond on Si, backed by two Si and one O, at H108, 0.7 Å into the Si from interface 1, the upper (001) face of Si under HfSiO₄", "note": "In HSE06 and r²SCAN H236 starts on Si104 alone, and not midway in a bond. In r²SCAN the end's H₂ is stretched, so it is bound to the site and not free. In r²SCAN another route's start, with the reactants placed otherwise, lies 0.36 eV under this one's, so the barrier from there is that much higher.", "HSE06": 0.92, "HISS": 1.11, "r²SCAN": 0.82}, {"member": "a dangling bond on Si, backed by two Si and one O, at H120, 0.6 Å into the Si from interface 2, the lower (001) face of Si under HfSiO₄", "note": "In HSE06 and r²SCAN H236 starts on Si5 alone, and not midway in a bond.", "HSE06": 1.3, "HISS": 1.5, "r²SCAN": 1.19}], "agreement": {"margin": 0.05, "all methods": {"on_each_member's_sign": {"agree": 4, "disagree": 0}, "on_each_pair's_order": {"agree": 4, "disagree": 0, "too_close_to_tell": 2}}, "HISS against HSE06": {"on_each_member's_sign": {"agree": 4, "disagree": 0}, "on_each_pair's_order": {"agree": 4, "disagree": 0, "too_close_to_tell": 2}, "mean_difference": 0.212, "mean_absolute_difference_as_percent_of_the_mean_size": 19.0, "mean_absolute_difference_in_changes_between_members_as_percent_of_their_mean_size": 11.6}, "r²SCAN against HSE06": {"on_each_member's_sign": {"agree": 4, "disagree": 0}, "on_each_pair's_order": {"agree": 4, "disagree": 0, "too_close_to_tell": 2}, "mean_difference": -0.11, "mean_absolute_difference_as_percent_of_the_mean_size": 9.8, "mean_absolute_difference_in_changes_between_members_as_percent_of_their_mean_size": 6.1}}}, {"quantity": "the reverse barrier, in eV", "methods_and_checks": ["Plane-wave PAW DFT, with waves that fade out about a cutoff of 510 eV and end at 561, the one k-point (¼, ¼, ¼) and 0.01 eV of Gaussian smearing. A learned potential proposed each route, and r²SCAN and HSE06 each relaxed its ends and its elastic band, unless a member's note says otherwise. The other hybrids are single points on HSE06's path, and the other functionals on r²SCAN's. Each member has its own lowest route, so the partner atoms can differ, as well as what the series changes. A route has a start and an end. Each is this route's own local minimum, with the reactants or the products side by side, and their lowest form can lie well under it. A site alone was relaxed once from the clean stack's structure, with no search for lower forms. Against 10 measured activation energies of H₂'s reaction with dangling bonds and of the H's loss, with zero-point terms, HSE06 was 0.35 eV off on average (16% of their size). That missed our marks, but beat predicting no change between like cases. The others' mean misses were: HISS 0.36 eV (17%), r²SCAN 0.39 eV (18%). At the Si and Ge of a channel, its barriers counted from H₂ in the gas were on average 0.33 eV too low (21%), and its energies to free an H atom 0.48 eV too high (18%). Some of the measured barriers count from H₂ dissolved in the oxide, which could move that first error by 0.1 eV (6%) either way. Those are all in Si, SiGe, SiC or SiO₂, and no other material's, passivant's or step's energy was checked. "], "members": [{"member": "a dangling bond on Si, backed by three Si, at H114, 0.6 Å into the Si from interface 1, the upper (001) face of Si under HfSiO₄", "note": "In HSE06 and r²SCAN H236 starts on Si102 alone, and not midway in a bond. In HSE06 the program warned that an end may lie above its minimum, which would make the barrier from it too low.", "HSE06": 0.91, "HISS": 1.06, "r²SCAN": 0.84}, {"member": "a dangling bond on Si, backed by three Si, at H126, 0.5 Å into the Si from interface 2, the lower (001) face of Si under HfSiO₄", "note": "In HSE06 and r²SCAN H236 starts on Si14 alone, and not midway in a bond.", "HSE06": 1.0, "HISS": 1.15, "r²SCAN": 0.94}, {"member": "a dangling bond on Si, backed by two Si and one O, at H108, 0.7 Å into the Si from interface 1, the upper (001) face of Si under HfSiO₄", "note": "In HSE06 and r²SCAN H236 starts on Si104 alone, and not midway in a bond. In r²SCAN the end's H₂ is stretched, so it is bound to the site and not free. In r²SCAN another route's start, with the reactants placed otherwise, lies 0.36 eV under this one's, so the barrier from there is that much higher.", "HSE06": 0.2, "HISS": 0.34, "r²SCAN": 0.14}, {"member": "a dangling bond on Si, backed by two Si and one O, at H120, 0.6 Å into the Si from interface 2, the lower (001) face of Si under HfSiO₄", "note": "In HSE06 and r²SCAN H236 starts on Si5 alone, and not midway in a bond.", "HSE06": 0.47, "HISS": 0.6, "r²SCAN": 0.41}], "agreement": {"margin": 0.05, "all methods": {"on_each_member's_sign": {"agree": 4, "disagree": 0}, "on_each_pair's_order": {"agree": 6, "disagree": 0}}, "HISS against HSE06": {"on_each_member's_sign": {"agree": 4, "disagree": 0}, "on_each_pair's_order": {"agree": 6, "disagree": 0}, "mean_difference": 0.142, "mean_absolute_difference_as_percent_of_the_mean_size": 22.1, "mean_absolute_difference_in_changes_between_members_as_percent_of_their_mean_size": 2.5}, "r²SCAN against HSE06": {"on_each_member's_sign": {"agree": 4, "disagree": 0}, "on_each_pair's_order": {"agree": 6, "disagree": 0}, "mean_difference": -0.0625, "mean_absolute_difference_as_percent_of_the_mean_size": 9.7, "mean_absolute_difference_in_changes_between_members_as_percent_of_their_mean_size": 1.1}}}, {"quantity": "the reaction energy, in eV", "methods_and_checks": ["Plane-wave PAW DFT, with waves that fade out about a cutoff of 510 eV and end at 561, the one k-point (¼, ¼, ¼) and 0.01 eV of Gaussian smearing. A learned potential proposed each route, and r²SCAN and HSE06 each relaxed its ends and its elastic band, unless a member's note says otherwise. The other hybrids are single points on HSE06's path, and the other functionals on r²SCAN's. Each member has its own lowest route, so the partner atoms can differ, as well as what the series changes. A route has a start and an end. Each is this route's own local minimum, with the reactants or the products side by side, and their lowest form can lie well under it. A site alone was relaxed once from the clean stack's structure, with no search for lower forms. Against 10 measured activation energies of H₂'s reaction with dangling bonds and of the H's loss, with zero-point terms, HSE06 was 0.35 eV off on average (16% of their size). That missed our marks, but beat predicting no change between like cases. The others' mean misses were: HISS 0.36 eV (17%), r²SCAN 0.39 eV (18%). At the Si and Ge of a channel, its barriers counted from H₂ in the gas were on average 0.33 eV too low (21%), and its energies to free an H atom 0.48 eV too high (18%). Some of the measured barriers count from H₂ dissolved in the oxide, which could move that first error by 0.1 eV (6%) either way. Those are all in Si, SiGe, SiC or SiO₂, and no other material's, passivant's or step's energy was checked. "], "members": [{"member": "a dangling bond on Si, backed by three Si, at H114, 0.6 Å into the Si from interface 1, the upper (001) face of Si under HfSiO₄", "note": "In HSE06 and r²SCAN H236 starts on Si102 alone, and not midway in a bond. In HSE06 the program warned that an end may lie above its minimum, which would make the barrier from it too low.", "HSE06": 0.02, "HISS": 0.08, "r²SCAN": -0.02}, {"member": "a dangling bond on Si, backed by three Si, at H126, 0.5 Å into the Si from interface 2, the lower (001) face of Si under HfSiO₄", "note": "In HSE06 and r²SCAN H236 starts on Si14 alone, and not midway in a bond.", "HSE06": 0.34, "HISS": 0.44, "r²SCAN": 0.28}, {"member": "a dangling bond on Si, backed by two Si and one O, at H108, 0.7 Å into the Si from interface 1, the upper (001) face of Si under HfSiO₄", "note": "In HSE06 and r²SCAN H236 starts on Si104 alone, and not midway in a bond. In r²SCAN the end's H₂ is stretched, so it is bound to the site and not free. In r²SCAN another route's start, with the reactants placed otherwise, lies 0.36 eV under this one's, so the barrier from there is that much higher.", "HSE06": 0.72, "HISS": 0.77, "r²SCAN": 0.68}, {"member": "a dangling bond on Si, backed by two Si and one O, at H120, 0.6 Å into the Si from interface 2, the lower (001) face of Si under HfSiO₄", "note": "In HSE06 and r²SCAN H236 starts on Si5 alone, and not midway in a bond.", "HSE06": 0.83, "HISS": 0.9, "r²SCAN": 0.78}], "agreement": {"margin": 0.05, "all methods": {"on_each_member's_sign": {"agree": 3, "disagree": 0, "too_close_to_tell": 1}, "on_each_pair's_order": {"agree": 6, "disagree": 0}}, "HISS against HSE06": {"on_each_member's_sign": {"agree": 3, "disagree": 0, "too_close_to_tell": 1}, "on_each_pair's_order": {"agree": 6, "disagree": 0}, "mean_difference": 0.07, "mean_absolute_difference_as_percent_of_the_mean_size": 14.7, "mean_absolute_difference_in_changes_between_members_as_percent_of_their_mean_size": 5.7}, "r²SCAN against HSE06": {"on_each_member's_sign": {"agree": 3, "disagree": 0, "too_close_to_tell": 1}, "on_each_pair's_order": {"agree": 6, "disagree": 0}, "mean_difference": -0.0475, "mean_absolute_difference_as_percent_of_the_mean_size": 9.9, "mean_absolute_difference_in_changes_between_members_as_percent_of_their_mean_size": 2.5}}}]}